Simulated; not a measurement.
{"formula": "MgInAlTe4", "space_group": "I-4", "property": "point defect", "of": {"defect": "Be on Al's site"}, "method": {"name": "r²SCAN+rVV10 supercell at one k-point, searched from several starting structures in PBEsol, corrected for its size, and set against HSE06's band edges", "program": "VASP 6.6.1, with our DFT code for the band edges and the permittivity, and pydefect 0.10.1 for the correction", "known_error": "Twenty-four acceptors' levels were 0.26 eV from measured ones on average, and mostly too deep; formation energies were 0.5 eV off for Schottky and Frenkel pairs, nearly all in halides, and a like calculation of neutral oxygen vacancies was 0.8 eV off."}, "notes": ["Charges from +1 to −1 were calculated, in a supercell of 56 atoms whose images lie 12.4 Å apart. There, at one mean-value k-point, away from Γ, VASP relaxed seven defect structures with PBEsol, and then, with r²SCAN+rVV10, the best at each charge that the defect held. A relaxation stops, often at its first step in the second functional, once it is predicted to gain under 4 meV more in the first or 8 meV in the second, and that gain is counted. One that runs out of steps may have up to 50 meV left. The size correction (after Kumagai and Oba) uses a static permittivity of 9.2 to 10.1 by axis.", "Only the nearest neighbours are listed, so longer bonds may be left out.", "The remaining notes are on the crystal's structure and ground state.", "The gap in r²SCAN+rVV10 is typically 20 to 30% too narrow, by our tests.", "With spin–orbit coupling a gap in r²SCAN+rVV10 is usually too narrow, so it needn't be nearer the real one than the gap without."], "values": {"host_band_gap_eV": 2.18, "stable_charges": [0, -1], "transition_levels": [{"charges": "0/-1", "above_valence_band_eV": 0.11, "below_conduction_band_eV": 2.07, "kind": "shallow acceptor"}], "formation_energy_with_fermi_level_at_valence_band_top_eV": {"0": 1.41, "-1": 1.52}, "formation_energy_with_fermi_level_in_mid_gap_eV": 0.43, "growth_for_these_energies": {"favours_the_defect": "most", "chemical_potentials_from_elements_at_0_K_eV": {"Be": -0.9, "Al": -1.33}, "in_equilibrium_with": ["solid MgIn₂Te₄ from the Materials Project", "solid BeTe from the Materials Project", "solid MgTe₂ from the Materials Project"]}}, "structure": {"cell": {"a": 6.198, "c": 12.212}, "sites": [["Mg", "2a", 0, 0, 0], ["In", "2c", 0, 0.5, 0.25], ["Al", "2b", 0, 0, 0.5], ["Te", "8g", 0.2144, 0.2608, 0.6303]], "relaxed_in": "r²SCAN+rVV10", "starting_structure": "a calculated one, made by putting other elements into a structure from the Materials Project or the Crystallography Open Database and relaxing it with the learned potential PET-OMat"}, "ground_state": {"method": "r²SCAN+rVV10", "program": "our DFT code", "energy_above_hull_meV_per_atom": 0, "magnetic_order": "none"}, "notes_on_the_results": {"notes": ["Aligned by the mean electrostatic potential, HSE06's valence-band top lies 0.25 eV below r²SCAN+rVV10's, and its conduction-band bottom 0.18 eV above r²SCAN+rVV10's, whose gap is 1.75 eV with the supercell's settings. These values leave out spin–orbit coupling, which narrows the ground state's gap by 0.24 eV. Unless it is said below, a deep level stays put while those edges move, so its depth changes by that edge's shift.", "The level (0/−1) is shallow: no deeper state of its hole was found by a search that began in PBEsol, and a hydrogen-like model with a calculated band mass of 0.76 free-electron masses binds it by roughly 0.11 eV.", "At a charge of −1, it has 4 Te at 2.45 Å, where Al had 4 Te at 2.63 Å.", "With the Fermi level less than 0.66 eV below the conduction-band bottom its energy is below zero, so it would form until it had pushed the Fermi level back."]}, "run_times": {"this_property": ["Our DFT code, r²SCAN single point, 2 runs (7 atoms): 9 s (36 k-points) and 17 s (200 k-points) on 4 vCPUs (AMD EPYC).", "Our DFT code, r²SCAN single point with band energies, 2 runs (7 atoms, 36 k-points): 12 s (bands at 27 k-points) and 20 s (bands at 62 k-points) on 4 vCPUs (AMD EPYC).", "Our DFT code, HSE06 single point with band energies (7 atoms, 4×4×4 k-mesh, bands at 2 k-points): 43 s on 16 vCPUs (AMD EPYC).", "Our DFT code, r²SCAN single point with band energies (7 atoms, 75 k-points, bands at 4 k-points): 11 s on 4 vCPUs (Intel Xeon 6975P-C).", "Our DFT code, r²SCAN DFPT Γ-point phonons, permittivity and Born charges with their ground state (7 atoms, 75 k-points, 7×7×7 k-mesh for the density and further k-points of its own for the field's response): 2.9 min on 4 vCPUs (AMD EPYC).", "pydefect, finite-size charge corrections, 6 runs: 2 to 3 s each on 4 vCPUs (AMD EPYC), summing to 17 s.", "Its runs, timed or not, include those on the perfect crystal, and any on an element, but not those behind its hull of competing phases."]}}